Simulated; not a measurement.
{"formula": "Ba3SrBiO6", "space_group": "R-3", "property": "surface energy and band edges", "of": {"face": "(0 1 -1 2)", "termination": "half a plane of Ba2Sr2, with O at 0.49 Å beneath it as cut"}, "method": {"name": "r²SCAN on a slab, with HSE06 for the band edges that are marked so", "program": "dft", "known_error": "In our tests on ten faces, ionisation energies were on average 0.4 eV off in HSE06 and 0.8 in r²SCAN, and up to 1.1 and 1.7 too low (MgO), and seven faces' affinities 0.3 and 0.4 eV off on average, and up to 0.9 and 1.2; the surface energy is untested."}, "notes": ["The cut leaves half of one plane on each side, and a face that ends in a whole plane can have very different values.", "The cut breaks 15.3 Ba–O (2.57 to 3.12 Å) and 7.6 Sr–O (2.57 Å) bonds per nm², for the two new faces together.", "The slab is bare and stoichiometric. A learned potential (PET-OMat) chose its cut and starting positions, from which r²SCAN relaxed it, with its middle held. A reconstruction may have been missed."], "caution": "Some of these results are doubtful; see the notes after them.", "values": {"surface_energy_J_per_m2": 0.86, "ionisation_energy_eV": 1.89, "electron_affinity_eV": 1.12, "ionisation_energy_hse06_eV": 2.28, "electron_affinity_hse06_eV": 0.84, "gap_at_face_eV": 0.77, "tensile_surface_stress_averaged_over_directions_N_per_m": 1.2, "outer_atoms_move_out_from_slab_middle_A": {"Ba": -0.3, "Sr": 0.38}}, "structure": {"cell": {"a": 10.605, "c": 12.554}, "sites": [["Ba", "18f", 0.0043, 0.3608, 0.2489], ["Sr", "6c", 0, 0, 0.2524], ["Bi", "3a", 0, 0, 0], ["Bi", "3b", 0, 0, 0.5], ["O", "18f", 0.0183, 0.1858, 0.3837], ["O", "18f", 0.0273, 0.8525, 0.899]], "relaxed_in": "r²SCAN", "starting_structure": "a guess, made by putting other elements into another crystal's structure, and relaxing or resizing it with learned potentials", "slab": {"atoms": 66, "thickness_A": 15.5, "surface_cell": {"a": 7.42, "b": 10.61, "gamma": 90.0}}}, "ground_state": {"method": "r²SCAN", "program": "dft", "energy_above_hull_meV_per_atom": 7, "magnetic_order": "none"}, "notes_on_the_results": {"notes": ["Relaxing forms new Ba–O bonds of 2.47 Å in place of severed ones.", "It moves O atoms by up to 2.3 Å, so the values are of a face that has rearranged, and may no longer end as it was cut.", "The values leave out spin–orbit coupling, which takes the crystal's gap from 0.77 to 0.77 eV, and can move both band edges.", "Another cut of this face, which the learned potential puts about as low or lower, wasn't calculated to the end or failed a check.", "The remaining notes are on the crystal's structure and ground state.", "At its size, the gap in r²SCAN is typically 20 to 40% too narrow, by our tests, and can be under half the real one."]}, "run_times": {"this_property": ["The learned potential PET-OMat, first guess at the structure, which DFT may not use (22 atoms): 7 s on 4 vCPUs (AMD EPYC).", "The learned potential PET-OMat, screening and relaxations of candidate slabs, 4 runs (at most 128 atoms): from 81 s (1 face) to 9.6 min (14 faces) on 16 vCPUs, summing to 16 min.", "r²SCAN relaxation in a fixed cell, 6 runs (cell with vacuum): from 46 s (66 atoms, 9 k-points, 8 steps) to 5.0 min (132 atoms, 6 k-points, 9 steps) on 16 vCPUs, summing to 13 min.", "r²SCAN single point, 22 runs: from 13 s (22 atoms, 84 k-points) to 6.9 min (66 atoms, 48 k-points, cell with vacuum) on 16 vCPUs, summing to 47 min.", "r²SCAN single point (22 atoms, 80 k-points): 62 s on 4 vCPUs (Intel Xeon).", "r²SCAN single point with band energies, 3 runs (bands at 17 k-points, cell with vacuum): from 98 s (66 atoms, 12 k-points) to 5.6 min (132 atoms, 8 k-points) on 16 vCPUs (Intel Xeon), summing to 9.5 min.", "r²SCAN single point with band energies (22 atoms, 54 k-points, bands at 1 k-point): 23 s on 4 vCPUs (Intel Xeon).", "HSE06 single point, 4 runs: from 54 s (22 atoms, 54 k-points) to 15 min (88 atoms, 6 k-points, cell with vacuum) on 16 vCPUs, summing to 23 min.", "Together these used 29 vCPU-hours.", "These runs were for 7 cuts of its faces together."]}}